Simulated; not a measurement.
{"reaction": "GeCl(NMe2)3 → GeCl(NMe2)2 + NMe2", "what": "Loss of NMe2 from chlorotris(dimethylamino)germane as a radical, in the gas", "ligands": {"NMe2": "dimethylamido"}, "about": "Each species is calculated as one uncharged molecule in vacuum, in its lowest form found, whatever its form in a real solid, liquid or vapour. Molecules are chosen to fill series, and some have never been made.", "series": ["Loss of NMe2 from MCl(NMe2)3 as a radical, in the gas", "Loss of X from GeClX3 as a radical, in the gas", "Loss of NMe2 from Ge(NMe2)3Z as a radical, in the gas", "Loss of NMe2 from Ge(NMe2)ₙCl₄₋ₙ as a radical, in the gas"], "method": {"program": "The DFT code, in Gaussian basis sets, with all electrons and scalar relativity (X2C).", "structures": "Shapes, conformers and spins were searched with the learned potential OrbMol-v2. The lowest few of each spin were then relaxed in PBE0-D3(BJ), which also gave the harmonic vibrations. That used x2c-TZVPPall on C and H, and the energies' basis on other atoms.", "energies": "Single points on those structures, each with a search for lower electronic states, in x2c-TZVPPall (quadruple zeta from K on) with added diffuse functions, and with no counterpoise correction. Open shells are unrestricted, and so is a singlet where that lowers it. Each species has the spin that is lowest in ωB97M-V, which is the main method. ωB97M(2) is a double hybrid.", "CCSD(T)": "On restricted Hartree–Fock orbitals, in x2c-TZVPPall, plus MP2's change on going to x2c-QZVPPall with added diffuse functions. Hf to Hg instead have cc-pwCVTZ-PP and cc-pwCVQZ-PP, with core potentials. The valence is correlated, with any shells just under it, and the rest is frozen. It isn't extrapolated to a complete basis.", "thermal_terms": "An ideal gas at 1 bar, of rigid rotors with PBE0-D3(BJ)'s unscaled harmonic vibrations. The entropy of modes under about 100 cm⁻¹ is damped by Grimme's formula. Only one conformer counts, so entropies and free energies of floppy molecules are rough. All the methods share these terms, and the spin–orbit shift.", "charges_and_bond_orders": "Intrinsic charges and spin populations come from the DFT code's own form of intrinsic atomic orbitals, and bond orders are Wiberg–Mayer indices in similar orbitals.", "spin_orbit_coupling": "Only degenerate radicals' first-order lowering is counted, from their PBE0 orbitals, or for a free atom from the DFT code's built-in PBE atom."}, "check_against_measurements": "This reaction counts as unchecked, as the check had too few cases like it. On 36 measured main-group bond enthalpies (nearly all to H, halogens or alkyls, and none of them to Ga or In), ωB97M-V is off by a mean of 10 kJ/mol (3.1%), and passes the marks that were set beforehand.", "check_of_the_search": "Of 139 random reactions that were searched again, with 2.5 times the effort and other random starts, 0 of 263 species and 2 of 32 saddles came out over 4 kJ/mol lower. The largest fall in a barrier was 41 kJ/mol (13%). The reaction enthalpies moved by a mean of 0.1 kJ/mol (0.04%). That leaves out 1 whose repeat hadn't ended.", "products_less_reactants": {"enthalpy_at_298_K_kJ_per_mol": {"ωB97M-V": 299.3, "PBE0-D3(BJ)": 280.3, "r²SCAN-D4": 257.2, "ωB97M(2)": 310.3, "CCSD(T)": 312.3}, "agreement": "The 5 values agree on its sign. They span 55 kJ/mol, or 18% of ωB97M-V's.", "its_parts_kJ_per_mol": {"ωB97M-V electronic energy": 313.4, "spin–orbit shift": 0.0, "PBE0-D3(BJ) zero-point energy": -16.6, "heating to 298 K": 2.5}, "PBE0-D3(BJ)_entropy_at_298_K_J_per_mol_K": 201, "ωB97M-V_Gibbs_energy_at_1_bar_kJ_per_mol": {"298 K": 239, "500 K": 198, "700 K": 157}, "D3(BJ)_dispersion's_part_of_PBE0's_value_kJ_per_mol": 20.9}, "the_broken_bond_in_PBE0-D3(BJ)": {"ligand": "NMe2", "distances_Å": {"Ge–N": 1.818}, "bond_order": 0.84, "relaxed_force_constant_N_per_m": 321, "ligand's_intrinsic_charge_e": -0.29, "ligand's_Bader_charge_e": -0.51, "electronic_energy_to_part_the_unrelaxed_fragments_kJ_per_mol": 302, "their_relaxation_afterwards_kJ_per_mol": {"the rest": -7, "the ligand": -2}}, "ceilings_on_the_rate": {"method": "A rough ceiling, as no path was searched: the equilibrium constant, times the rate at which the two products would rejoin if every collision of hard spheres 5 Å across did so, and at most kT/h. A barrier to rejoining, a change of spin or the need to line up makes the real rate lower, perhaps by powers of ten. It's the forward rate alone, in the high-pressure limit, so a small molecule at a reactor's pressure can be far slower, and a surface far faster. The rates aren't checked against measurements, and an error of 10 kJ/mol changes one 8-fold at 300 °C. The methods share their entropies, whose error can be tenfold too, and isn't in the spread.", "200 °C": {"log10_of_the_rate_per_s": {"ωB97M-V": -12.7, "PBE0-D3(BJ)": -10.6, "r²SCAN-D4": -8.0, "ωB97M(2)": -13.9, "CCSD(T)": -14.1}, "spread_across_methods_in_powers_of_ten": 6.1, "in_ωB97M-V": {"set_by": "the products' parting", "ΔH_kJ_per_mol": 298, "log10_of_the_prefactor_of_exp(−ΔH/RT)_per_s": 20.3}}, "300 °C": {"log10_of_the_rate_per_s": {"ωB97M-V": -6.9, "PBE0-D3(BJ)": -5.2, "r²SCAN-D4": -3.1, "ωB97M(2)": -7.9, "CCSD(T)": -8.1}, "spread_across_methods_in_powers_of_ten": 5.0, "in_ωB97M-V": {"set_by": "the products' parting", "ΔH_kJ_per_mol": 297, "log10_of_the_prefactor_of_exp(−ΔH/RT)_per_s": 20.2}}, "400 °C": {"log10_of_the_rate_per_s": {"ωB97M-V": -2.9, "PBE0-D3(BJ)": -1.4, "r²SCAN-D4": 0.4, "ωB97M(2)": -3.7, "CCSD(T)": -3.9}, "spread_across_methods_in_powers_of_ten": 4.3, "in_ωB97M-V": {"set_by": "the products' parting", "ΔH_kJ_per_mol": 296, "log10_of_the_prefactor_of_exp(−ΔH/RT)_per_s": 20.1}}}, "species": [{"species": "GeCl(NMe2)3", "name": "chlorotris(dimethylamino)germane", "formula": "C6H18ClGeN3", "spin": "singlet", "starts_relaxed": {"by the learned potential": 32, "by DFT, until clearly higher": 3}, "in_PBE0-D3(BJ)": {"bonds_to_the_centre": [{"ligand": "Cl", "count": 1, "distances_Å": {"Ge–Cl": 2.191}, "bond_order": 0.76, "relaxed_force_constant_N_per_m": 192, "ligand's_intrinsic_charge_e": -0.38}, {"ligand": "NMe2", "count": 1, "distances_Å": {"Ge–N": 1.818}, "bond_order": 0.84, "relaxed_force_constant_N_per_m": 321, "ligand's_intrinsic_charge_e": -0.29}, {"ligand": "NMe2", "count": 2, "distances_Å": {"Ge–N": 1.805}, "bond_order": 0.88, "relaxed_force_constant_N_per_m": 348, "ligand's_intrinsic_charge_e": -0.28}], "angles_degrees": {"Cl–Ge–N": [105, 108, 110], "N–Ge–N": [108, 110, 115]}, "centre's_charge_e": {"intrinsic": 1.25, "Bader": 2.14}, "dipole_moment_D": 2.05, "highest_filled_level_eV": -6.29, "orbital_gap_eV": 6.02, "zero_point_energy_kJ_per_mol": 653.2, "entropy_at_298_K_J_per_mol_K": 541, "strongest_harmonic_infrared_bands_[cm⁻¹,km/mol]": [[1002, 174], [1246, 134], [2971, 244], [2988, 149], [3042, 154]], "atoms_Å": "Ge 0.000 0.000 0.000; Cl 0.765 1.383 -1.518; C 0.140 1.196 2.523; N -0.699 0.974 1.367; C -1.501 2.128 1.028; H 0.743 0.312 2.733; H -0.486 1.389 3.401; H 0.818 2.054 2.404; H -0.893 3.020 0.823; H -2.108 1.933 0.143; H -2.181 2.364 1.854; C -2.676 -0.799 -0.470; N -1.278 -1.063 -0.703; C -1.002 -1.673 -1.983; H -3.241 -1.737 -0.524; H -3.114 -0.110 -1.208; H -2.819 -0.380 0.526; H 0.066 -1.871 -2.086; H -1.531 -2.629 -2.061; H -1.313 -1.044 -2.828; C 1.159 -2.287 1.140; N 1.401 -1.047 0.445; C 2.726 -0.512 0.623; H 1.858 -3.057 0.793; H 1.288 -2.193 2.229; H 0.146 -2.638 0.945; H 2.849 0.406 0.049; H 2.956 -0.294 1.677; H 3.472 -1.231 0.266"}}, {"species": "GeCl(NMe2)2", "name": "chlorobis(dimethylamido)germanium", "formula": "C4H12ClGeN2", "spin": "doublet", "⟨S²⟩_in_ωB97M-V": 0.757, "starts_relaxed": {"by the learned potential": 32, "by DFT, until clearly higher": 2}, "in_PBE0-D3(BJ)": {"bonds_to_the_centre": [{"ligand": "Cl", "count": 1, "distances_Å": {"Ge–Cl": 2.218}, "bond_order": 0.81, "relaxed_force_constant_N_per_m": 169, "ligand's_intrinsic_charge_e": -0.37}, {"ligand": "NMe2", "count": 2, "distances_Å": {"Ge–N": 1.849}, "bond_order": 1.01, "relaxed_force_constant_N_per_m": 248, "ligand's_intrinsic_charge_e": -0.14}], "angles_degrees": {"Cl–Ge–N": [102, 109], "N–Ge–N": [103]}, "centre's_charge_e": {"intrinsic": 0.78, "Bader": 1.44}, "centre's_intrinsic_spin_population": 0.49, "dipole_moment_D": 2.89, "highest_filled_level_eV": -5.98, "orbital_gap_eV": 2.82, "zero_point_energy_kJ_per_mol": 433.9, "entropy_at_298_K_J_per_mol_K": 463, "strongest_harmonic_infrared_bands_[cm⁻¹,km/mol]": [[976, 118], [2980, 96], [2990, 131], [2998, 132], [3044, 116]], "atoms_Å": "Ge 0.000 0.000 0.000; Cl -0.968 -1.560 1.245; C 2.125 1.731 0.726; N 1.078 0.872 1.224; C 0.563 1.270 2.510; H 1.811 2.781 0.658; H 2.981 1.688 1.409; H 2.451 1.393 -0.258; H -0.236 0.600 2.823; H 1.366 1.212 3.253; H 0.187 2.301 2.509; C 2.074 -1.819 -0.567; N 1.225 -0.792 -1.134; C 0.761 -1.129 -2.462; H 2.418 -1.522 0.425; H 1.569 -2.790 -0.476; H 2.954 -1.956 -1.206; H 0.216 -2.083 -2.501; H 0.104 -0.347 -2.847; H 1.617 -1.211 -3.141"}}, {"species": "NMe2", "name": "dimethylaminyl radical", "formula": "C2H6N", "smiles": "C[N]C", "spin": "doublet", "⟨S²⟩_in_ωB97M-V": 0.754}], "run_times": ["search over shapes, conformers and spins, with the learned potential OrbMol-v2, 3 runs (9 to 29 atoms): 11 to 318 s each on 4 vCPUs (AMD EPYC).", "PBE0-D3(BJ) relaxations and vibrations, in the DFT code (29 atoms): 496 s on 16 vCPUs (AMD EPYC).", "single points in four functionals, with PBE0's charges and bond orders, in the DFT code (29 atoms): 160 s on 16 vCPUs (AMD EPYC).", "PBE0-D3(BJ) relaxations and vibrations, in the DFT code (20 atoms): 441 s on 8 vCPUs (AMD EPYC).", "single points in four functionals, with PBE0's charges and bond orders, in the DFT code (20 atoms): 119 s on 8 vCPUs (AMD EPYC).", "PBE0-D3(BJ) relaxations and vibrations, in the DFT code (9 atoms): 16 s on 4 vCPUs (AMD EPYC).", "single points in four functionals, with PBE0's charges and bond orders, in the DFT code (9 atoms): 31 s on 4 vCPUs (AMD EPYC).", "CCSD(T) in a triple-zeta basis, and MP2 in a quadruple-zeta one, in the DFT code, 2 runs (20 to 29 atoms): 48 to 53 s each on one H200.", "CCSD(T) in a triple-zeta basis, and MP2 in a quadruple-zeta one, in the DFT code (9 atoms): 28 s on 8 vCPUs (AMD EPYC).", "PBE0-D3(BJ) single points of the two unrelaxed fragments, in the DFT code (20 atoms): 12 s on 8 vCPUs (AMD EPYC)."]}